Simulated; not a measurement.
{"formula": "La2MnO5", "space_group": "P2_1/c", "property": "effective masses", "method": {"name": "r²SCAN+U without spin–orbit coupling or phonons, as the bare bands' conductivity masses, averaged over each edge's carriers at 300 K", "program": "The DFT code and BoltzTraP2 26.3.1"}, "notes": ["A carrier's mass is the harmonic mean over directions.", "The distance to the next band is the least at one k-point, among the states within 0.1 eV of the edge.", "The moments are held in their order, which a real crystal may have lost at 300 K. Another order, even of nearly the same energy, can halve or double a heavy mass.", "These masses can depend strongly on the U, and with the same U two codes differed by a quarter in one of our tests. Real carriers in such a crystal may hop as small polarons, which are left out.", "The remaining notes are on the crystal's structure and ground state.", "In our tests on oxides, the gap in r²SCAN with a U missed measured ones by 0.5 eV on average, and was about as often too wide as too narrow.", "r²SCAN+U can choose the wrong magnetic order, or give one to a crystal that really has none."], "caution": "Some of these results are doubtful; see the notes after them.", "structure": {"cell": {"a": 9.568, "b": 5.641, "c": 7.595, "beta": 101.07}, "sites": [["La", "4e", 0.0773, 0.2348, 0.3908], ["La", "4e", 0.3316, 0.7533, 0.9589], ["Mn", "4e", 0.3616, 0.2484, 0.2147], ["O", "4e", 0.067, 0.6957, 0.892], ["O", "4e", 0.2145, 0.0329, 0.1502], ["O", "4e", 0.2328, 0.0092, 0.7098], ["O", "4e", 0.3635, 0.1832, 0.4653], ["O", "4e", 0.4868, 0.5253, 0.7111]], "relaxed_in": "r²SCAN+U (U = 1.7 eV on Mn)", "starting_structure": "a guess, made by putting other elements into another crystal's structure, and relaxing or resizing it with learned potentials"}, "values": {"electron_mass_mₑ": 0.89, "electron_masses_by_direction_mₑ": {"along c": 0.33, "along b": 3.4, "normal to the bc plane": 23}, "electron_density_of_states_mass_mₑ": 1.9, "effective_density_of_conduction_states_at_300_K_per_cm3": 6.7e+19, "conduction_bottom_at": "Γ", "distance_to_the_next_conduction_band_of_its_spin_eV": 0.14, "hole_mass_mₑ": 5.2, "hole_masses_by_direction_mₑ": {"along b": 4.1, "at 8° from c": 4.2, "at 8° from the normal to the bc plane": 10}, "hole_density_of_states_mass_mₑ": 4.6, "effective_density_of_valence_states_at_300_K_per_cm3": 2.5e+20, "valence_top_at": "Γ", "distance_to_the_next_valence_band_of_its_spin_eV": 0.01}, "ground_state": {"method": "r²SCAN+U", "program": "dft", "energy_above_hull_meV_per_atom": 0, "magnetic_order": "antiferromagnetic"}, "notes_on_the_results": {"notes": ["The remaining notes are on the crystal's structure and ground state.", "In rougher runs, whose k-points may differ, another magnetic order lies only 0.4 meV per Mn below the one that is given, and has a gap in r²SCAN+U that is about 0.5 eV narrower."], "on_the_method": {"known_error": "We have no test on magnets or on bands as narrow as its holes', whose masses depend strongly on the functional and the U, and whose real carriers often hop as small polarons."}}, "run_times": {"this_property": ["r²SCAN+U single point with band energies, 5 runs (32 atoms, 96 k-points, spin-polarised): from 71 s (bands at 74 k-points) to 3.2 min (bands at 320 k-points) on 16 vCPUs (AMD EPYC), summing to 11 min.", "BoltzTraP2, band interpolation and Boltzmann transport (32 atoms, 20 bands, 598 irreducible k-points): 10 s on 4 vCPUs (AMD EPYC).", "Together these used 3.1 vCPU-hours."]}}